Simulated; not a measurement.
{"material": "amorphous Al₇₈Hf₂₂ oxide", "family": "amorphous high-κ oxides", "design": {"base": "Al", "second": "Hf", "second_percent": 22, "third": null, "third_percent": 0, "fourth": null, "fourth_percent": 0, "nitrogen": 0}, "nominal_atomic_percent": {"Al": 29.89, "Hf": 8.43, "O": 61.69}, "method": "One cell of this glass, which learned potentials quenched from the melt and DFT then relaxed. One cell's values scatter about the glass's. Springs kept the hot anions from pairing. So fast a quench leaves more disorder than a real glass has, and the composition may really crystallise or unmix. VASP then calculated the cells in r²SCAN+rVV10 at one k-point, without spin. A cell counts as relaxed if no force is over 0.15 eV/Å. A learned potential proposes how the ions follow a strain or a field, and directions in which it slides are pinned. That can leave one cell's modulus a fifth too high. The moduli are Voigt's averages, an upper bound. Neighbours are counted within 1.32 times the cation's usual distance to its three nearest anions, and their means are over the cations. The mean bond length averages each kind of bond's median. The formation energy is from the elements' crystals and molecules, whose runs had their own cutoff and k-meshes, with no correction. The electrons' responses are plain r²SCAN's. The spectrum is of independent electrons on a finer mesh, with the empty bands raised by HSE06's shift. Tauc's line is fitted where α is 30,000 to 200,000 per cm, and no gap is given where it ends well below the cells' lowest transitions. The index is at 633 nm, from ε∞ in a finite field, with that spectrum's dispersion.", "check_against_measurements": {"summary": "Against measurements on dense films and bulk glasses of oxides and oxynitrides, this method's mean error, and its root-mean-square error in a change, were: density 1% low and 5% (45 cases); Young's modulus 18% low and 21% (29 cases); index 1% high and 3% (34 cases); dielectric constant κ 3% low and 37% (76 cases); Tauc gap 13% low and 23% (31 cases, and 1 with no value). Over amorphous materials of all sorts, they were 1% high and 2% for 50 bond lengths, and 1% high and 13% for 53 coordination numbers. No formation energy or thermal conductivity was compared.", "properties": {"density": {"bar": "met", "least_change_taken_as_resolved": "12%"}, "Young's modulus": {"bar": "missed, with an error in a change of 21% (23% among films), against a bar of 11% and 64% for predicting no change", "least_change_taken_as_resolved": "26%"}, "refractive index": {"bar": "missed, with an error in a change of 4.1% among films, against a bar of 3.5% and 19% for predicting no change", "least_change_taken_as_resolved": "7%"}, "dielectric constant κ": {"bar": "missed, with an error in a change of 37% (45% among films), against a bar of 15% and 90% for predicting no change", "least_change_taken_as_resolved": "57%"}, "Tauc gap": {"bar": "missed, with an error in a change of 23%, against a bar of 9% and 39% for predicting no change", "least_change_taken_as_resolved": "26%"}, "mean bond length": {"bar": "missed, with an error in a change of 2.7% among films, against a bar of 2% and 22% for predicting no change", "least_change_taken_as_resolved": "4%"}, "mean coordination number": {"bar": "missed, with an error in a change of 13% (15% among films), against a bar of 10% and 69% for predicting no change", "least_change_taken_as_resolved": "17%"}}}, "atoms_in_the_cell": {"Al": 30, "Hf": 9, "O": 63}, "density_g_per_cm3": 4.85, "youngs_modulus_gpa": 150.4, "mean_coordination": 5.0, "mean_bond_length_angstrom": 1.892, "formation_energy_ev_per_atom": -3.34, "bulk_modulus_gpa": 123.221, "shear_modulus_gpa": 57.999, "failures": [], "structure_from_the_learned_potential": {"cubic_cell_side_angstrom": 10.56, "positions_angstrom": {"Al": [[0.452, 2.892, 1.023], [8.41, 3.147, 0.067], [1.691, 9.663, 1.996], [8.364, 7.586, 5.464], [9.247, 5.844, 0.613], [7.048, 10.03, 7.148], [5.619, 3.008, 8.856], [2.628, 3.01, 10.043], [6.772, 5.238, 7.864], [0.146, 6.462, 2.731], [5.012, 4.79, 5.558], [2.149, 4.29, 2.613], [8.468, 7.336, 8.38], [0.098, 5.155, 5.207], [2.532, 6.897, 4.297], [5.546, 1.786, 0.574], [8.971, 0.46, 1.702], [7.456, 8.745, 3.105], [7.849, 5.712, 3.663], [0.04, 9.381, 4.05], [4.345, 0.003, 8.131], [4.101, 9.72, 0.708], [10.236, 9.24, 7.391], [6.189, 0.297, 3.895], [3.192, 2.342, 6.955], [8.803, 0.863, 8.854], [5.364, 3.172, 3.386], [6.487, 2.09, 6.474], [3.49, 6.875, 1.434], [6.182, 4.81, 1.379]], "Hf": [[5.218, 7.914, 5.364], [2.377, 5.318, 7.28], [10.068, 4.248, 8.361], [2.864, 1.523, 3.276], [6.964, 9.243, 10.275], [0.979, 7.383, 9.904], [4.787, 6.683, 9.475], [1.487, 0.028, 9.376], [2.492, 10.051, 5.781]], "O": [[8.543, 5.439, 8.028], [7.805, 1.061, 7.416], [5.866, 3.243, 5.107], [9.022, 5.834, 5.016], [0.587, 4.908, 3.515], [3.703, 6.634, 7.779], [5.982, 10.11, 8.579], [6.995, 8.486, 6.292], [3.205, 8.566, 1.834], [3.585, 3.536, 3.364], [9.197, 2.591, 9.078], [6.421, 0.543, 5.596], [0.425, 6.499, 1.052], [4.882, 1.818, 7.561], [3.461, 10.139, 9.631], [9.455, 7.686, 6.887], [0.882, 7.821, 3.561], [0.91, 5.713, 8.644], [1.829, 10.303, 3.775], [3.218, 8.398, 4.857], [5.652, 0.078, 0.783], [1.276, 2.582, 2.628], [3.62, 4.005, 6.325], [7.058, 7.19, 4.135], [7.582, 8.421, 1.4], [4.98, 1.391, 3.31], [1.253, 1.84, 10.31], [0.282, 4.051, 6.544], [9.393, 7.092, 9.868], [2.377, 3.407, 8.33], [5.65, 3.144, 1.628], [4.278, 2.409, 10.035], [8.977, 6.102, 2.384], [6.113, 5.903, 6.373], [7.688, 4.805, 0.474], [2.934, 1.461, 5.35], [2.942, 0.425, 1.555], [8.943, 8.755, 4.236], [4.228, 6.177, 4.753], [4.951, 5.959, 0.989], [1.546, 6.15, 5.619], [1.112, 9.256, 0.308], [0.446, 9.682, 5.815], [2.571, 0.682, 7.633], [6.745, 7.058, 8.845], [2.872, 6.816, 10.334], [10.356, 0.279, 8.251], [5.434, 4.783, 9.078], [6.527, 4.728, 3.142], [9.319, 2.211, 1.36], [2.638, 6.04, 2.702], [6.775, 3.485, 7.529], [5.76, 9.162, 3.793], [1.102, 8.698, 8.325], [6.833, 2.374, 10.06], [8.443, 0.183, 10.542], [2.069, 4.01, 0.814], [7.663, 0.148, 2.894], [10.03, 4.246, 0.077], [5.106, 8.364, 10.541], [4.294, 9.491, 6.685], [10.398, 10.169, 2.399], [8.359, 9.232, 8.437]]}}, "structure_relaxed_by_dft": {"cubic_cell_side_angstrom": 10.544, "positions_angstrom": {"Al": [[0.443, 2.893, 1.025], [8.393, 3.14, 0.059], [1.691, 9.648, 2.0], [8.348, 7.563, 5.46], [9.228, 5.841, 0.609], [7.031, 10.027, 7.12], [5.608, 3.004, 8.838], [2.617, 3.002, 10.029], [6.764, 5.231, 7.854], [0.144, 6.453, 2.726], [5.012, 4.788, 5.548], [2.143, 4.287, 2.606], [8.467, 7.321, 8.359], [0.098, 5.134, 5.197], [2.533, 6.891, 4.284], [5.537, 1.774, 0.568], [8.954, 0.458, 1.7], [7.439, 8.722, 3.106], [7.832, 5.696, 3.658], [0.033, 9.366, 4.046], [4.345, 0.004, 8.124], [4.099, 9.71, 0.718], [10.207, 9.233, 7.379], [6.171, 0.289, 3.883], [3.182, 2.339, 6.947], [8.792, 0.854, 8.836], [5.351, 3.167, 3.377], [6.479, 2.09, 6.456], [3.494, 6.867, 1.43], [6.173, 4.797, 1.37]], "Hf": [[5.202, 7.893, 5.38], [2.372, 5.317, 7.259], [10.066, 4.234, 8.355], [2.854, 1.526, 3.277], [6.965, 9.201, 10.25], [0.975, 7.374, 9.892], [4.777, 6.686, 9.453], [1.486, 0.023, 9.36], [2.477, 10.035, 5.782]], "O": [[8.53, 5.43, 8.03], [7.791, 1.071, 7.4], [5.861, 3.239, 5.096], [9.008, 5.812, 5.009], [0.587, 4.899, 3.508], [3.694, 6.651, 7.748], [5.984, 10.09, 8.57], [6.991, 8.472, 6.289], [3.203, 8.555, 1.833], [3.579, 3.538, 3.362], [9.184, 2.582, 9.064], [6.4, 0.537, 5.586], [0.427, 6.48, 1.049], [4.873, 1.811, 7.552], [3.463, 10.121, 9.621], [9.451, 7.66, 6.871], [0.88, 7.814, 3.552], [0.916, 5.706, 8.633], [1.836, 10.286, 3.776], [3.212, 8.385, 4.859], [5.656, 0.07, 0.784], [1.268, 2.583, 2.624], [3.631, 4.001, 6.332], [7.041, 7.169, 4.138], [7.574, 8.391, 1.402], [4.962, 1.387, 3.304], [1.242, 1.833, 10.299], [0.287, 4.04, 6.536], [9.375, 7.099, 9.856], [2.358, 3.398, 8.316], [5.648, 3.131, 1.622], [4.267, 2.402, 10.015], [8.961, 6.079, 2.379], [6.103, 5.909, 6.369], [7.673, 4.794, 0.456], [2.92, 1.469, 5.349], [2.94, 0.43, 1.552], [8.924, 8.732, 4.23], [4.218, 6.164, 4.743], [4.947, 5.948, 0.982], [1.543, 6.137, 5.6], [1.115, 9.239, 0.315], [0.433, 9.669, 5.804], [2.571, 0.677, 7.628], [6.744, 7.076, 8.845], [2.87, 6.812, 10.313], [10.351, 0.296, 8.229], [5.418, 4.782, 9.06], [6.507, 4.72, 3.138], [9.296, 2.208, 1.359], [2.633, 6.036, 2.694], [6.76, 3.485, 7.513], [5.746, 9.141, 3.791], [1.099, 8.693, 8.31], [6.82, 2.366, 10.035], [8.437, 0.172, 10.524], [2.066, 4.009, 0.808], [7.649, 0.144, 2.891], [10.017, 4.243, 0.073], [5.099, 8.349, 10.539], [4.294, 9.481, 6.679], [10.383, 10.16, 2.4], [8.373, 9.231, 8.402]]}}, "run_times": ["melt and quench on the learned potential PET-MAD-S 1.6 (with VASP's single points, to correct its pressure), 6 runs (99 to 102 atoms): 4,713 to 5,421 s each on 4 vCPUs (AMD EPYC, Intel Xeon).", "r²SCAN+rVV10 relaxation in VASP, 6 runs (99 to 102 atoms): 201 to 443 s each on 16 vCPUs (AMD EPYC, Intel Xeon).", "r²SCAN response to a field in VASP, 4 runs (99 to 102 atoms): 662 to 1,265 s each on 16 vCPUs (AMD EPYC).", "r²SCAN+rVV10 force constants in VASP, 4 runs (99 to 102 atoms): 501 to 636 s each on 16 vCPUs (AMD EPYC).", "r²SCAN+rVV10 elastic constants in VASP, 6 runs (99 to 102 atoms): 636 to 1,034 s each on 16 vCPUs (AMD EPYC, Intel Xeon).", "HSE06 levels in VASP, 4 runs (99 to 102 atoms): 103 to 195 s each on 16 vCPUs (AMD EPYC, Intel Xeon).", "r²SCAN optical spectrum in VASP, 4 runs (99 to 102 atoms): 310 to 731 s each on 16 vCPUs (AMD EPYC, Intel Xeon)."]}